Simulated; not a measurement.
{"formula": "PuGa6", "space_group": "P4/nbm", "property": "a calculation that gave no result", "of": {"calculation": "a slab", "settings": {"faces": 3, "most_electrons": 2100, "hybrid_electrons": 1200, "states": true, "thickness": 12, "hybrid": false}, "face": "(2 0 1)"}, "method": {"name": "a slab, for the crystal as relaxed in r²SCAN", "program": "dft"}, "notes": ["The remaining notes are on the crystal's structure and ground state.", "A partly filled 5f shell has several states in r²SCAN, and a calculation can end in one that is up to 0.1 eV per atom above the lowest, with another gap and another ranking of the magnetic orders. In our tests, r²SCAN's volumes for metals with moments on plutonium ran from 6% too small to 10% too large.", "The ground state's moments on plutonium are the spins alone, without the orbital moments that spin–orbit coupling brings. The real moments on plutonium, and their order, may be quite different, and in many such metals they vanish.", "DFT can miss strong correlation in the 5f bands of plutonium, so the real states at the Fermi level may be quite different.", "r²SCAN can give a metal moments that are too large, or that the real one lacks, and can choose the wrong order."], "structure": {"origin_choice": 2, "cell": {"a": 5.944, "c": 7.66}, "sites": [["Pu", "2c", 0.75, 0.25, 0], ["Ga", "4g", 0.25, 0.25, 0.1583], ["Ga", "8m", 0.0424, 0.9576, 0.3456]], "relaxed_in": "r²SCAN", "starting_structure": "a measured one from the Crystallography Open Database"}, "ground_state": {"method": "r²SCAN", "program": "dft", "energy_above_hull_meV_per_atom": 0, "magnetic_order": "antiferromagnetic"}, "notes_on_the_results": {"notes": ["The slab of (2 0 1) gave no values. A run needed more time or memory than it was given."]}, "run_times": {"this_calculation": ["The learned potential PET-OMat, first guess at the structure, which DFT may not use (14 atoms): 9 s on 4 vCPUs (Intel Xeon).", "The learned potential PET-OMat, screening and relaxations of candidate slabs, 3 runs (at most 96 atoms): from 92 s (1 face) to 8.3 min (12 faces) on 16 vCPUs (AMD EPYC), summing to 12 min.", "r²SCAN relaxation in a fixed cell, with its SCF unconverged, 4 runs (spin-polarised, cell with vacuum): from 36 min (28 atoms, 35 k-points) to 2.3 h (56 atoms, 21 k-points) on 16 vCPUs (Intel Xeon), summing to 5.4 h.", "r²SCAN relaxation in a fixed cell, out of memory (56 atoms, 21 k-points, spin-polarised, cell with vacuum): 5 s on 32 vCPUs (Intel Xeon).", "r²SCAN relaxation in a fixed cell (28 atoms, 49 k-points, spin-polarised, cell with vacuum, 7 steps): 22 min on 16 vCPUs (Intel Xeon).", "r²SCAN relaxation in a fixed cell, 2 runs (spin-polarised, cell with vacuum, 6 steps): 2.5 h (28 atoms, 35 k-points) and 4.4 h (56 atoms, 21 k-points) on 32 vCPUs (Intel Xeon).", "r²SCAN single point, 4 runs (spin-polarised): from 6.8 min (28 atoms, 100 k-points, cell with vacuum) to 40 min (28 atoms, 440 k-points) on 16 vCPUs (Intel Xeon), summing to 64 min.", "r²SCAN single point, 2 runs (spin-polarised, cell with vacuum): 97 min (56 atoms, 40 k-points) and 2.6 h (28 atoms, 80 k-points) on 32 vCPUs (Intel Xeon).", "r²SCAN single point, with its SCF unconverged (28 atoms, 80 k-points, spin-polarised, cell with vacuum): 30 min on 16 vCPUs (AMD EPYC).", "r²SCAN single point, with its SCF unconverged (56 atoms, 40 k-points, spin-polarised, cell with vacuum): 89 min on 32 vCPUs (Intel Xeon).", "r²SCAN single point, out of memory (56 atoms, 40 k-points, spin-polarised, cell with vacuum): 3 s on 32 vCPUs (Intel Xeon).", "Together these used 522 vCPU-hours."]}}